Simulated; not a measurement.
{"formula": "Y5Ir4Au", "space_group": "P4/mmm", "property": "magnetic ground state among collinear orders", "method": {"name": "r²SCAN", "program": "dft", "known_error": "On metals with no moment on V to Ni or in an f shell in our tests, it told rightly whether a magnet has a net moment or is an antiferromagnet in 4 of 7, gave moments to 7 of 18 that have no magnetic order, and made weak magnets' moments several times too large. Its competing phases and elements may have used any of our builds. Put on one zero, their energies agreed within 0.13 meV per atom in nine of ten, but about one magnetic run in fifty ended in another state."}, "notes": ["The moments are spins alone, and a site's is that within a sphere whose radius is about 0.4 of its atom's shortest bond.", "A label such as Ir1 counts that element's sites, in the structure's order.", "The values with spin–orbit coupling rest on a further run, with no atom moved and the spins started along c. All the others leave it out."], "caution": "Some of these results are doubtful; see the notes after them.", "structure": {"cell": {"a": 3.411, "c": 17.678}, "sites": [["Y", "1a", 0, 0, 0], ["Y", "2g", 0, 0, 0.1943], ["Y", "2g", 0, 0, 0.389], ["Ir", "2h", 0.5, 0.5, 0.0976], ["Ir", "2h", 0.5, 0.5, 0.2941], ["Au", "1d", 0.5, 0.5, 0.5]], "relaxed_in": "r²SCAN", "starting_structure": "a calculated one from the Alexandria database"}, "values": {"magnetic_order": "antiferromagnetic", "kind_of_order_is_decided_in_this_method": false, "net_moment_μB_per_formula_unit": 0.0, "site_moments_μB": {"Ir1": [0.2, -0.2], "Ir2": [0.22, -0.22]}, "with_spin_orbit": {"sizes_of_spin_moments_μB": {"Ir": 0.21}}, "without_it_on_the_same_k_points": {"sizes_of_spin_moments_μB": {"Ir": 0.25}}, "list_of_orders": [{"order": "the ground state's order (spins opposed in none of the Ir1–Ir1 pairs at 3.41 Å, all at 3.45 Å, all of the Ir1–Ir2 pairs at 3.47 Å and all of the Ir2–Ir2 pairs at 7.27 Å)", "energy_meV_per_magnetic_atom": -2.9}, {"order": "spins opposed in none of the Ir1–Ir1 pairs at 3.41 Å, all at 3.45 Å, all of the Ir1–Ir2 pairs at 3.47 Å and none of the Ir2–Ir2 pairs at 7.27 Å", "energy_meV_per_magnetic_atom": -1.9}, {"order": "spins opposed in none of the Ir1–Ir1 pairs at 3.41 Å, none at 3.45 Å, all of the Ir1–Ir2 pairs at 3.47 Å and none of the Ir2–Ir2 pairs at 7.27 Å", "energy_meV_per_magnetic_atom": -1.7}, {"order": "parallel spins", "energy_meV_per_magnetic_atom": 0}]}, "ground_state": {"method": "r²SCAN", "program": "dft", "energy_above_hull_meV_per_atom": 0}, "notes_on_the_results": {"notes": ["By their coarse meshes of k-points, the list's energies can be several meV off.", "The magnetic order is undecided, since the lowest states are too close to rank with confidence. The values are for one of them. Spins are parallel out to 3.41 Å, and opposed in all of the Ir1–Ir1 pairs at 3.45 Å and in all of the Ir1–Ir2 pairs at 3.47 Å. The spins form alternating (001) layers, 3.5 to 7.3 Å apart. DFT often gives a metal weak moments that the real one lacks, so this one's may not be real.", "This is the lowest state found from 27 collinear starts. The list's distances and energies, per Ir, are from rougher runs with fewer k-points, on the structure relaxed from parallel spins. With the two compared states relaxed and with the full k-points, this state lies 1.4 meV per Ir below the state whose large Ir spins are parallel. The list leaves out further states, from −1.5 up."]}}